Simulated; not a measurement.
{"subject": "Segregation of B in place of Si to the (114)[1-10] symmetric tilt boundary of WSi2 (C11b)", "series": ["Guests in place of Si at the (114)[1-10] symmetric tilt boundary of WSi2 (C11b), in which the guest changes", "B in place of Si at the grain boundaries of WSi2 (C11b), in which the boundary changes"], "method": "Plane-wave PAW r²SCAN, at a cutoff of 330 eV, with no spin–orbit coupling, zero-point energy or entropy. The periodic cell has 144 sites and one guest for every 0.82 nm² of the boundary, 9.1 Å from its images. Its size is fixed, and its second boundary, whose atoms are held, is 12.0 Å away. The learned potential PET-MAD proposed forms at the boundary from 63 starts. r²SCAN relaxed 6 of those forms, mostly the likeliest to be lowest. The perfect crystal, in a cell of 81 sites, was searched likewise. Throughout, the perfect crystal included, the guest replaces one Si atom. It may prefer another sort of site, which isn't compared here. A guest beside a vacancy wasn't tried, and a large one may lie lower there. Relaxations ran to 0.015 eV/Å, looser than the program's default, on 4 k-points with a Gaussian smearing of 0.25 eV. Each energy is a single point on 29 k-points, at a smearing of 0.15 eV, with a search for lower electronic states, extrapolated to no smearing. In those the program solves a few k-points and interpolates to the rest, which isn't its default, and the search's trials take a coarser mesh. The other cells' meshes are about as dense. The other methods are such single points on r²SCAN's lowest structures, scaled to their own volume of WSi2: PBEsol (330 eV, lengths × 0.9988) and RPBE (330 eV, lengths × 1.011). Neighbours are an element's atoms up to 1.25 times as far as its nearest. A segregation energy is a form's energy less that of the guest's lowest form in the perfect crystal, so a negative one means that the boundary binds it. The perfect crystal's lowest form was also relaxed in r²SCAN in a cell of 432 sites. That changes its lowest energy by -0.07 eV in r²SCAN, -0.06 eV in PBEsol and -0.05 eV in RPBE, and the segregation energies count from there. Whether the guest would dissolve or precipitate isn't tested.", "known_errors": "In our tests on 6 cases in conducting compounds, twice the area moved the lowest segregation energy by 0.03 eV on average (3% of the mean size, and at most 0.05 eV), and the change in the work of separation by 0.02 eV on average (2% of the mean size, and at most 0.03 eV). Harder searches on other potentials found a form over 0.05 eV lower, in the bulk or at the boundary, in 1 of 20 random cases, and on the faces in 1 of 20. The wider cells were of NiAl, RuAl and TiN, the searches were in those, ZrN and TaN, and neither had a silicide or an antisite. In MoSi2 and WSi2 a defect's energy can converge slowly with the cell's size. So a weak binding's sign may differ at a lower coverage. ", "lab_check": "Too few measurements could be compared to pass or fail our segregation energies in conducting compounds. Against the only one, a loosely measured free energy in NiAl, r²SCAN bound the guest too strongly, by 438% of the measured size.", "clean_boundary": {"method": "r²SCAN", "crystal": "C11b", "disorientation_deg": 81.48, "energy_J_m2": 2.038, "excess_volume_A": 0.17, "work_of_separation_J_m2": 3.56, "roomiest_hole_radius_A": 2.04, "roomiest_hole_radius_in_the_bulk_A": 1.74, "repeat_in_coincidence_cells": 1, "found_by": "A search of 1,028 trials on interatomic potentials, ranked by the learned PET-MAD, varied the grains' slide, the boundary's number of atoms and its repeat, at the crystal's composition. r²SCAN relaxed the lowest candidates, and this is the lowest of those that ended soundly, or the simplest that ties with it. Another form lies within 3% of its energy."}, "in_the_perfect_crystal": [{"form": "in place of Si", "r²SCAN": {"site_without_the_guest": {"neighbours": "9 Si at a mean 2.88 Å and 5 W at a mean 2.61 Å", "Voronoi_volume_A3": 13.4}, "guest_to_neighbours_A": {"Si": [2.38, 2.63, 2.63, 2.63, 2.63], "W": [2.51, 2.51, 2.51, 2.51, 2.77]}, "guest_Voronoi_volume_A3": 12.7, "largest_move_of_the_host_A": 0.08, "guest_Bader_charge_e": -0.55}}], "at_the_boundary": [{"form": "in place of Si, 0.5 Å from the plane", "such_places_per_nm2": 3.68, "r²SCAN": {"site_without_the_guest": {"neighbours": "5 Si at a mean 2.51 Å and 4 W at a mean 2.65 Å", "Voronoi_volume_A3": 13.5}, "guest_off_that_site_A": 0.74, "guest_to_neighbours_A": {"Si": [2.16, 2.2, 2.32, 2.59], "W": [2.26, 2.33, 2.39]}, "guest_Voronoi_volume_A3": 11.7, "largest_move_of_the_host_A": 0.26, "guest_Bader_charge_e": -0.91, "segregation_energy_eV": -1.19}}, {"form": "in place of Si, on the plane", "such_places_per_nm2": 3.68, "r²SCAN": {"site_without_the_guest": {"neighbours": "6 Si at a mean 2.59 Å and 4 W at a mean 2.60 Å", "Voronoi_volume_A3": 13.3}, "guest_off_that_site_A": 1.28, "guest_to_neighbours_A": {"Si": [2.06, 2.31], "W": [2.14, 2.2, 2.37, 2.5]}, "guest_Voronoi_volume_A3": 11.7, "largest_move_of_the_host_A": 0.32, "guest_Bader_charge_e": -1.01, "segregation_energy_eV": -1.01}}, {"form": "in place of Si, 1.1 Å from the plane (the roomiest site)", "such_places_per_nm2": 3.68, "r²SCAN": {"site_without_the_guest": {"neighbours": "3 Si at a mean 2.56 Å and 5 W at a mean 2.61 Å", "Voronoi_volume_A3": 14.6}, "guest_off_that_site_A": 0.49, "guest_to_neighbours_A": {"Si": [1.93, 2.1], "W": [2.29, 2.36, 2.46, 2.47]}, "guest_Voronoi_volume_A3": 11.5, "largest_move_of_the_host_A": 1.28, "guest_Bader_charge_e": -1.39, "segregation_energy_eV": -0.98}}, {"form": "in place of Si, 1.6 Å from the plane (the tightest site)", "such_places_per_nm2": 3.68, "r²SCAN": {"site_without_the_guest": {"neighbours": "4 Si at a mean 2.48 Å and 5 W at a mean 2.61 Å", "Voronoi_volume_A3": 13.1}, "guest_off_that_site_A": 0.33, "guest_to_neighbours_A": {"Si": [2.21, 2.23, 2.25], "W": [2.32, 2.39, 2.43, 2.52]}, "guest_Voronoi_volume_A3": 11.8, "largest_move_of_the_host_A": 0.28, "guest_Bader_charge_e": -0.78, "segregation_energy_eV": -0.81}}, {"form": "off its site, 0.4 Å from the plane, with one Si site left empty 2.6 Å away", "such_places_per_nm2": 3.68, "r²SCAN": {"site_without_the_guest": {"neighbours": "6 Si at a mean 2.62 Å and 4 W at a mean 2.60 Å", "Voronoi_volume_A3": 13.4}, "guest_off_that_site_A": 2.57, "guest_to_neighbours_A": {"Si": [2.04, 2.04, 2.06, 2.16], "W": [2.25, 2.37]}, "guest_Voronoi_volume_A3": 10.4, "largest_move_of_the_host_A": 1.06, "guest_Bader_charge_e": -1.95, "segregation_energy_eV": -0.43}}, {"form": "in place of Si, 2.6 Å from the plane", "such_places_per_nm2": 3.68, "r²SCAN": {"site_without_the_guest": {"neighbours": "6 Si at a mean 2.69 Å and 5 W at a mean 2.61 Å", "Voronoi_volume_A3": 13.3}, "guest_off_that_site_A": 0.41, "guest_to_neighbours_A": {"Si": [2.2, 2.31, 2.69], "W": [2.38, 2.4, 2.41, 2.42]}, "guest_Voronoi_volume_A3": 12.1, "largest_move_of_the_host_A": 0.52, "guest_Bader_charge_e": -0.69, "segregation_energy_eV": -0.2}}], "lowest_form": {"segregation_energy_eV": {"r²SCAN": -1.19, "PBEsol": -1.13, "RPBE": -1.12}, "agreement": "The methods agree on the sign. In r²SCAN, PBEsol and RPBE the boundary binds the guest. They span 0.07 eV, or 6% of the largest."}, "cohesion": {"method": "The cell is parted at the weakest cut that was found for the clean boundary (others may be as weak) by 13 Å of vacuum, with a dipole correction, and relaxed. The change in the work of separation is the guest's energy on the faces less that in its lowest form at the boundary (Rice and Wang's measure), so a positive one strengthens it and a negative one embrittles it. This is ideal brittle parting, with no plasticity, and it matters only as far as the guest gathers there. r²SCAN relaxed 3 of the potential's forms on the faces.", "lab_check": "Too few measurements could be compared to pass or fail our changes to cohesion in conducting compounds. r²SCAN had the right sign for 0 of 2 guests that mechanical tests find to strengthen NiAl's boundaries, or for 2 of 2 with the guest left where the cut finds it. No other compound was checked.", "with_the_guest_in_its_lowest_form_on_or_just_under_either_face": {"form": "in place of Si, 2.0 Å beneath the outermost plane of a face that ends in Si, though open to the vacuum", "r²SCAN": {"site_without_the_guest": {"neighbours": "2 Si at a mean 2.50 Å and 4 W at a mean 2.60 Å"}, "guest_off_that_site_A": 0.73, "guest_to_neighbours_A": {"Si": [2.04], "W": [2.14, 2.23, 2.31, 2.31]}, "largest_move_of_the_host_A": 0.22, "guest_Bader_charge_e": -1.01, "change_in_work_function_eV": 0.05, "segregation_energy_eV": -1.03}, "change_in_work_of_separation_eV_per_guest": {"r²SCAN": 0.16, "PBEsol": 0.29, "RPBE": 0.22}, "at_this_coverage": {"r²SCAN": {"J_m2": 0.03, "percent_of_the_clean_work": 0.9}}, "agreement": "The methods agree on the sign. In r²SCAN, PBEsol and RPBE it raises the work of separation of the boundary. They span 0.13 eV, or 45% of the largest."}, "with_the_guest_left_where_that_cut_finds_it": {"form": "in place of Si, 0.6 Å beneath the outermost plane of a face that ends in Si, though open to the vacuum", "r²SCAN": {"site_without_the_guest": {"neighbours": "1 Si at a mean 2.32 Å and 3 W at a mean 2.58 Å"}, "guest_off_that_site_A": 0.56, "guest_to_neighbours_A": {"Si": [1.96], "W": [2.2, 2.2, 2.24]}, "largest_move_of_the_host_A": 0.2, "guest_Bader_charge_e": -1.16, "change_in_work_function_eV": 0.05, "segregation_energy_eV": -0.75}, "change_in_work_of_separation_eV_per_guest": {"r²SCAN": 0.43, "PBEsol": 0.51, "RPBE": 0.47}, "at_this_coverage": {"r²SCAN": {"J_m2": 0.08, "percent_of_the_clean_work": 2.4}}, "agreement": "The methods agree on the sign. In r²SCAN, PBEsol and RPBE it raises the work of this parting, which isn't the easiest. They span 0.08 eV, or 16% of the largest."}}, "structure": {"about": "The lowest form at the boundary, relaxed in r²SCAN, in Å, from the guest outwards. The boundary is normal to z.", "cell": [[6.813, -5.988, 0.0], [6.813, 5.988, 0.0], [0.0, 0.0, 24.01]], "atoms": "B 0.00 0.00 0.00; Si 0.33 -0.87 -1.95; Si -0.10 -0.79 2.05; W 0.51 1.59 -1.53; Si 2.02 0.98 0.57; W -0.17 1.72 1.56; W 0.02 -2.39 0.11; Si -2.37 0.93 0.46; Si -2.02 -1.84 -1.19; Si 2.21 -1.73 1.19; Si -2.30 -1.68 1.14; Si 2.38 -2.02 -1.19; W -1.82 -0.15 -3.11; W 2.15 0.03 3.06; Si -1.74 2.38 -2.44; Si 3.81 -0.12 -0.34; W -2.39 0.03 3.03; W 2.70 -0.15 -3.00; Si 0.47 0.72 -3.99; Si -0.13 0.87 4.02; W -2.22 3.48 0.05; W 2.39 3.44 0.02; Si 0.19 4.03 -1.17; Si 2.15 2.60 2.54; Si -0.13 -3.39 2.55; Si 0.50 -3.60 -2.36; Si -2.41 2.58 2.53; Si 2.73 2.37 -2.42; Si -0.08 4.26 1.18; W -3.90 1.56 -1.57; Si -4.04 -0.98 -2.13; Si -1.78 -2.71 -3.54; Si 0.50 3.26 -3.55; W -0.14 -1.69 4.54; W 0.49 -1.86 -4.47; Si 2.14 -2.55 3.57; W -1.76 -4.34 -1.53; Si -0.13 3.43 3.57; W 4.37 1.75 1.59; Si 4.46 -0.81 2.07; Si -2.40 -2.55 3.56; Si -0.24 -4.96 0.54; Si -4.61 -0.81 2.05; Si -5.18 -0.09 -0.29; W -4.70 1.74 1.56; Si 2.77 -2.72 -3.54; Si -1.78 1.58 -5.00; Si 5.03 -0.96 -2.12; Si 2.13 1.74 5.04; Si -4.07 0.74 -4.01; Si -2.41 1.74 5.03; Si -1.78 -1.00 -5.48; Si 2.75 1.57 -4.98; Si 2.13 -0.84 5.52; Si 4.42 0.88 4.02; Si -2.41 -0.83 5.51; Si 2.76 -1.00 -5.45; Si -4.67 0.88 4.01; W -4.07 -1.87 -4.50; W -1.78 4.13 -4.49; Si 5.01 0.74 -3.98; W 0.50 2.42 -5.99; Si 0.49 -0.15 -6.47; W -0.14 2.58 6.00; Si -0.15 0.01 6.53; W 4.41 -1.69 4.53; Si -0.14 -4.25 5.03; Si 0.48 -4.40 -4.97; W -4.68 -1.68 4.52; W -6.35 -0.13 -3.02; W -1.78 -3.57 -5.98; W 2.13 -3.41 6.00; W -2.41 -3.41 6.00; W 6.70 0.03 3.03; Si 0.49 5.00 -5.46; Si -0.14 -2.57 7.01; Si 0.49 -2.72 -6.94; Si -0.14 5.15 5.51; W -4.05 2.42 -5.99; Si -4.05 -0.15 -6.49; W -1.77 0.69 -7.47; W 2.12 0.87 7.50; Si 4.40 0.01 6.53; Si -1.78 3.26 -6.96; W -2.42 0.87 7.50; W 2.77 0.70 -7.46; Si -4.69 0.01 6.53; Si 2.13 3.42 7.01; Si -2.42 3.42 7.01; Si 2.76 3.26 -6.96; Si 5.03 -0.15 -6.48; Si -1.78 -1.88 -7.98; Si 2.13 -1.73 7.99; Si -2.41 -1.72 7.99; Si 0.50 1.56 -8.42; Si -0.17 1.73 8.45; Si 2.76 -1.87 -7.97; Si 0.49 4.12 -7.97; W -0.12 -0.85 8.97; W 0.49 -1.02 -8.95; Si -0.14 4.26 7.99; W -0.15 -5.12 7.50; W 0.50 -5.29 -7.46; Si -4.04 1.57 -8.42; Si 4.37 1.73 8.45; Si -1.77 -4.42 -8.42; Si -4.71 1.73 8.45; W -4.05 -1.02 -8.96; Si -1.76 2.40 -9.45; W 4.42 -0.85 8.97; Si -1.81 -0.18 -9.93; Si 2.12 -0.03 9.89; Si 0.51 -3.58 -9.45; Si 2.79 2.40 -9.45; W -4.66 -0.85 8.97; Si 2.08 2.61 9.60; Si -0.19 -3.37 9.60; Si -2.42 -0.03 9.89; Si -2.46 2.61 9.60; Si 2.74 -0.18 -9.93; W 5.04 -1.02 -8.96; Si 0.45 0.72 -10.82; Si 0.18 0.98 10.83; W -1.71 -2.74 -10.41; W 0.56 3.25 -10.41; W 2.03 -2.59 10.42; W -0.24 3.40 10.42; W -2.52 -2.59 10.42; W 2.83 -2.74 -10.41; Si -4.09 0.72 -10.82; Si 0.64 -1.99 -11.44; Si -4.36 0.98 10.83; Si -6.35 -0.18 -9.93; Si -1.24 -0.92 11.69; Si 4.73 0.98 10.83; Si 6.67 -0.03 9.89; Si 4.99 0.72 -10.82; Si 3.30 -0.92 11.69; W -1.95 1.50 -11.94; Si -1.63 4.00 -11.44; Si -3.90 -1.99 -11.44; W 2.59 1.50 -11.94; W 0.32 -4.49 -11.94; Si 1.03 5.07 11.69"}, "run_times": ["relaxations with the learned potential PET-MAD, which propose the guest's sites, 3 runs (81 to 144 atoms): 36 to 283 s each on 16 vCPUs (AMD EPYC, Intel Xeon).", "r²SCAN relaxation, 20 runs (81 to 144 atoms): 38 to 499 s each on 8 vCPUs (AMD EPYC).", "r²SCAN single point, with a search for lower electronic states, in the DFT code, 4 runs (81 atoms): 194 to 389 s each on 8 vCPUs (AMD EPYC, Intel Xeon).", "PBEsol stresses of the perfect crystal, for its lattice, in the DFT code (3 atoms): 22 s on 16 vCPUs (AMD EPYC).", "PBEsol single point, with a search for lower electronic states, in the DFT code, 4 runs (81 atoms): 87 to 141 s each on 8 vCPUs (AMD EPYC, Intel Xeon).", "RPBE stresses of the perfect crystal, for its lattice, in the DFT code (3 atoms): 25 s on 16 vCPUs (AMD EPYC).", "RPBE single point, with a search for lower electronic states, in the DFT code, 4 runs (81 atoms): 93 to 165 s each on 8 vCPUs (AMD EPYC, Intel Xeon).", "r²SCAN single point, with a search for lower electronic states, in the DFT code, 4 runs (144 atoms): 22 to 32 s each on one H200.", "r²SCAN single point, with a search for lower electronic states, in the DFT code, 6 runs (144 atoms): 205 to 283 s each on 16 vCPUs (AMD EPYC).", "PBEsol single point, with a search for lower electronic states, in the DFT code (144 atoms): 115 s on 16 vCPUs (AMD EPYC).", "PBEsol single point, with a search for lower electronic states, in the DFT code, 4 runs (144 to 432 atoms): 15 to 29 s each on one H100.", "RPBE single point, with a search for lower electronic states, in the DFT code (144 atoms): 207 s on 16 vCPUs (AMD EPYC).", "RPBE single point, with a search for lower electronic states, in the DFT code, 4 runs (144 atoms): 16 to 23 s each on one H200.", "PBEsol single point, with a search for lower electronic states, in the DFT code, 2 runs (144 atoms): 19 to 20 s each on one H200.", "r²SCAN relaxation (432 atoms): 13 s on one H100.", "r²SCAN single point, with a search for lower electronic states, in the DFT code, 2 runs (432 atoms): 43 to 51 s each on one H100.", "RPBE single point, with a search for lower electronic states, in the DFT code, 2 runs (432 atoms): 22 to 31 s each on one H100."]}